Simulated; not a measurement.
{"formula": "FePt5Cu2", "space_group": "I4/mmm", "property": "magnetic moments under pressure", "method": {"name": "r²SCAN, from cells of slightly less and more volume with the shape and atoms relaxed, at 0 K", "program": "dft", "known_error": "In our tests of r²SCAN on three strongly magnetic metals, the net moment's fall with pressure was within 12% of the measured one in two of them, but three times too small in YFe₂, and in 29 crystals whose d ln m/d ln V was 1 or more, another meta-GGA found no magnetic order in half, and typically differed by a factor of two in the rest."}, "notes": ["The values leave out spin–orbit coupling.", "The remaining notes are on the crystal's structure and ground state.", "r²SCAN puts the magnetic metals Cr, Fe and Co too low in energy beside many of their compounds, so one that has been made can seem unstable, most of all where that element is among its competing phases.", "r²SCAN can give a metal moments that are too large, or that the real one lacks, and can choose the wrong order."], "structure": {"cell": {"a": 3.922, "c": 14.638}, "sites": [["Fe", "2a", 0, 0, 0], ["Pt", "2b", 0, 0, 0.5], ["Pt", "8g", 0, 0.5, 0.1288], ["Cu", "4e", 0, 0, 0.2504]], "relaxed_in": "r²SCAN", "starting_structure": "a calculated one from the Alexandria database"}, "values": {"log_moment_slope_with_log_volume": 0.21, "hydrostatic_bulk_modulus_GPa": 230}, "ground_state": {"method": "r²SCAN", "program": "dft", "energy_above_hull_meV_per_atom": 11, "magnetic_order": "ferromagnetic"}, "notes_on_the_results": {"notes": ["With 2% less and more volume (steps of 0.02 in ln V), and the shape and atoms relaxed, in the same magnetic order, the pressure changes by +4.84 and −4.35 GPa, which is a bulk modulus of 230 GPa. Each 1% of volume changes a by 0.31% and c by 0.39%.", "The integral of the spin density's size, which is 0.73 μB per atom, changes by −0.43% when squeezed and by +0.40% when stretched, so d ln m/d ln V is 0.21. The net moment changes by −0.014 and +0.013 μB per formula unit."]}, "run_times": {"this_property": ["r²SCAN relaxation in a fixed cell, 5 runs (8 atoms, 800 k-points, spin-polarised): from 14 s (1 step) to 19 s (3 steps) on 16 vCPUs (AMD EPYC), summing to 84 s."]}}